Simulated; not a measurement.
{"formula": "ScMgIr2Ga2", "space_group": "P-3m1", "property": "Mössbauer parameters", "of": {"nucleus": "193Ir"}, "method": {"name": "r²SCAN", "program": "dft", "known_error": "These runs use's own PAW data, which differ from the ground state's."}, "notes": ["Spin–orbit coupling is left out, which can move the gradients at and beside Ir. In our tests it moved some heavy elements' by next to nothing, and Bi's in Bi₂Se₃ by over half."], "values": {"sites": {"Ir": {"isomer_shift_mm_per_s": 0.42, "quadrupole_splitting_mm_per_s": 2.9, "Vzz_1e21_V_per_m2": 18.8, "asymmetry": 0, "Vzz_axis": "along c (towards a neighbouring Ga)"}}}, "structure": {"cell": {"a": 4.341, "c": 5.797}, "sites": [["Sc", "1a", 0, 0, 0], ["Mg", "1b", 0, 0, 0.5], ["Ir", "2d", "1/3", "2/3", 0.299], ["Ga", "2d", "1/3", "2/3", 0.7613]], "relaxed_in": "r²SCAN", "starting_structure": "a calculated one from the Alexandria database"}, "ground_state": {"method": "r²SCAN", "program": "dft", "energy_above_hull_meV_per_atom": 65, "magnetic_order": "none"}, "notes_on_the_results": {"notes": ["The parameters are for atoms at rest. Velocities are for the γ ray of 73 keV. The splitting has the sign of eQVzz, for the ground level's tabulated quadrupole moment Q of +751 mb (Stone, IAEA, INDC(NDS)-0833, 2021).", "By Löwdin's projections in the DFT code, Ir's d orbitals hold 8.27 electrons, and dxy + dx²−y² − (dxz + dyz)/2 − dz² is +0.08, with z along the axis of Vzz. These counts move charge from anions to cations, so they compare only between sites with like neighbours, and to about 0.03 electron. A positive imbalance makes Vzz more positive, but uneven p orbitals, which aren't counted, often outweigh it.", "The isomer shift is against Ir metal, from the density at the nucleus by a straight line that is fitted to the measured shifts of 7 sites. So few sites make the known error itself unsure, and five of them are complex ions, which we calculated in salts of our own choice."]}, "run_times": {"this_property": ["r²SCAN single point with electric field gradients (6 atoms, 4,500 k-points): 75 s on 4 vCPUs (Intel Xeon).", "r²SCAN single point with electric field gradients on a coarser k-mesh as a check (6 atoms, 2,304 k-points): 21 s on 4 vCPUs (Intel Xeon).", "r²SCAN single point (6 atoms, 972 k-points): 14 s on 4 vCPUs (AMD EPYC).", "Together these used 7.3 vCPU-minutes."]}}